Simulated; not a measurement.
{"film": "amorphous In–Ga oxide (In:Ga = 1:2)", "defect": "one added H", "method": "Plane-wave PAW DFT in VASP 6.6.1, with the potentials In_d, Ga_d_GW, Zn, O and H, at 450 eV, in a periodic amorphous cell of about 72 metal atoms, made self-consistent at the one k-point (¼, ¼, ¼). Each run begins with a rough one in PBEsol, which in a charged cell gives a BRMIX warning, as it starts from neutral atoms. Every run is a single point at a structure that r²SCAN relaxed in our DFT code, in a cell that a learned potential had quenched. A defect's structure is a minimum from a search about one site. It needn't be the lowest there, nor its charge the stable one. The cell has one defect for about 100 O, and a uniform background cancels any charge. Its O are matched to the perfect film's by the least movement, which also names any vacant site, and a distance from the defect is from the nearest of that site and its H. r²SCAN and LAK are meta-GGAs, and HSE06 is a screened hybrid. A shift is a core electron's binding energy, as XPS sees it, less its element's mean in the perfect cell. An initial-state shift has no hole, and is that of the depth of r²SCAN's 1s level, for the metals too. A shift with the hole comes from the cost in total energy of taking an electron from one atom's O 1s, In 3d, Ga 2p or Zn 2p shell and out of the cell, while the valence electrons relax, without spin, and the atoms and the other core electrons are held. That cost less the 1s level's depth is set against its mean over eight O, or two atoms of that metal, drawn at random from the perfect cell, and the difference is added to the initial-state shift. A defect's cell is aligned with the perfect one on the levels of the half of the atoms that lie furthest from the defect. The atoms described are any hydroxyl's O, the nearest metal to any H on metal and, where electrons are trapped, the nearby metal or pair of metals whose spheres gain most s electrons in r²SCAN. Beside an H, those must also match the metals that hold the electrons in our DFT code. If that leaves no O or no metal, the most changed one is added, which is that within 4 Å whose 1s level the defect moves most, up or down. In, Ga and Zn count as bonded to O within 2.65, 2.35 and 2.5 Å, and to H within 2.45, 2.2 and 2.25, and H to O within 1.3.", "film's_making": "The film is modelled by 8 cubic, periodic and stoichiometric cells of 180 atoms, with no surface and no hydrogen of their own. A learned potential cooled each from a melt, at 10 K/ps from 1,900 to 700 K, at no pressure. r²SCAN relaxed the cells to zero pressure, though a cube keeps a shear stress of about 1 GPa, and aged them: it put a vacancy (neutral, and +2) or a proton at each O, or a hydride beside each metal atom, relaxed, undid that and relaxed again, and kept any form that was over 0.04 eV lower with no O–O or metal–metal bond. A wider search can still find lower ones. A sputtered or ALD film isn't made so, and its structure may differ.", "known_errors": "An initial-state shift can have the wrong sign beside a defect: in our first 450 or so defects, r²SCAN's hole added 0.4 to 1.0 eV at a hydroxyl, and took 0.3 to 1.0 eV from a metal with trapped electrons, 0.2 ± 0.1 from a hydride's metal and 0.1 ± 0.2 from an O beside a vacancy. Beside a charged defect that was alone, with no free carriers, the shifts would be roughly 0.2 eV higher for each positive charge and lower for each negative one, which can be 100% of them, and that isn't added. The few drawn atoms leave the zero of the shifts with a hole unsure by about 0.04 eV, or 8% of a shift of 0.5 eV. In five defects' cells, a cutoff of 600 eV or four k-points moved r²SCAN's shifts by at most 0.01 eV, or 2% of their mean size. Between gases, such shifts were within about 5% of those of PySCF with all electrons, though each metal had only two or three gases. No larger cell was tried, and no second code has repeated a film.", "lab_check": "Against hydroxyls' measured O 1s shifts in eight crystalline hydroxides and oxyhydroxides, r²SCAN's were 14% (0.16 eV) off on average, mostly too small, which passes our bar of 25%. LAK's and HSE06's were 12% off. In amorphous InGaZnO₄, ZnGa₂O₄ and ZnAl₂O₄, seven separations of O 1s from a metal's line, less the same in that metal's own oxide, were 92% (0.23 eV) off in r²SCAN, which misses that bar, though the sources themselves scatter by 0.1 to 0.3 eV. The shifts of metal–metal bonds in GaSe and InSe had the right sign and were 33% too small, but are too few for a test. No shift at a vacancy or a hydride was checked.", "series": "XPS shifts: added H atoms in amorphous In–Ga oxide (In:Ga = 1:2)", "cell": {"name": "cell 6, site 135", "atoms_with_no_defect": "In24 Ga48 O108", "side_Å": 13.07, "film's_density_g/cm³": 5.82}, "charge": "+1", "hydrogen_is": "a hydroxyl", "atoms_within_4_Å_of_the_defect_or_described_below,_by_their_numbers_in_this_cell,_xyz_in_Å": "H 180: 0.00 0.00 0.00; O 135: -0.39 0.56 0.73; O 151: 0.60 -0.61 -1.34; Ga 69: -0.92 -1.67 -1.42; Ga 31: -1.03 -0.29 2.24; In 5: 0.54 2.51 0.30; O 130: -0.88 -2.55 0.23; Ga 30: 2.10 -0.28 1.95; O 72: 2.27 1.47 1.26; O 158: -2.41 -0.57 -1.70; O 105: 0.58 -0.87 2.87; O 95: 0.96 2.44 -1.81; In 18: 1.22 0.71 -2.94; In 11: 2.59 -1.50 -1.32; O 163: 2.82 -1.54 0.87; O 123: -1.40 3.16 -0.23; O 108: -2.54 -1.39 2.11; Ga 26: 0.59 -3.64 0.66; O 172: -2.77 1.83 1.87; O 109: 1.52 -3.38 -1.06; O 87: 3.25 0.35 -2.05; O 143: -0.13 3.23 2.19", "about_this_form": ["The film doesn't go back once this defect is undone, so its changes include a lasting rearrangement."], "atoms": [{"line": "O 1s of atom 135", "is": "a hydroxyl's O", "neighbours_(and_how_many_O_each_metal_has)": "Ga at 1.85 Å (4 O), In at 2.20 Å (6 O); H at 1.003 Å", "from_the_defect_Å": 1.0, "in_the_perfect_film": "Ga at 1.85 Å (4 O), Ga at 1.92 Å (4 O), Ga at 1.94 Å (5 O)", "moved_from_there_Å": 1.08, "initial-state_shift_in_r²SCAN_eV": 0.18, "of_which_the_change_from_the_perfect_film_eV": -0.1, "shift_with_the_hole_eV": {"r²SCAN": 0.66, "LAK": 0.76, "HSE06": 0.66}}, {"line": "In 3d of atom 5", "is": "the most changed metal within 4 Å", "neighbours": "O at 2.12, 2.12, 2.15, 2.20, 2.23 and 2.38 Å; nearest metal Ga at 3.07 Å", "from_the_defect_Å": 2.59, "in_the_perfect_film": "O at 2.11, 2.12, 2.17, 2.21 and 2.31 Å; nearest metal Ga at 3.06 Å", "moved_from_there_Å": 0.09, "initial-state_shift_in_r²SCAN_eV": -0.24, "of_which_the_change_from_the_perfect_film_eV": -0.76, "shift_with_the_hole_eV": {"r²SCAN": -0.21, "LAK": -0.22, "HSE06": -0.22}}], "other_atoms_within_4_Å": {"columns": "the atom (and its neighbours), its distance from the defect in Å, its initial-state shift in r²SCAN, and the change in that from the perfect film, in eV", "rows": ["O 151 (In2Ga) 1.59 -0.24 -0.06", "Ga 69 (4 O) 2.38 0.02 0.01", "Ga 31 (4 O) 2.48 0.22 0.15", "O 130 (Ga3) 2.71 0.03 -0.04", "Ga 30 (4 O) 2.88 -0.16 -0.07", "O 72 (InGa2) 2.98 0.34 -0.26", "O 158 (InGa2) 3.01 0.23 -0.11", "O 105 (InGa2) 3.06 -0.07 -0.23", "O 95 (In2Ga) 3.18 -0.34 -0.18", "In 18 (6 O) 3.26 -0.22 0.01", "In 11 (6 O) 3.27 -0.27 -0.02", "O 163 (InGa2) 3.33 -0.15 -0.07", "O 123 (In2Ga, was In2Ga2) 3.47 -0.84 -0.80", "O 108 (InGa2) 3.58 0.50 0.22", "Ga 26 (4 O) 3.75 -0.07 -0.03", "O 172 (InGa2) 3.81 -0.01 0.46", "O 109 (In2Ga2) 3.85 0.40 -0.09", "O 87 (In2Ga) 3.86 -0.49 -0.07", "O 143 (In3) 3.90 -0.45 -0.34"]}, "initial-state_shifts_in_r²SCAN_of_the_cell's_107_O_other_than_a_hydroxyl's": {"mean_change_from_the_perfect_film_of_the_13_within_4_Å_eV": -0.12, "greatest_eV": {"here": 0.91, "at_the_same_sites_in_the_perfect_film": 0.97}, "number_over_+0.8_eV": {"here": 3, "at_the_same_sites_in_the_perfect_film": 2}}, "rough_addition_to_the_shifts_beside_the_defect_if_it_were_alone,_with_no_background_or_free_carriers,_as_a_point_charge_in_the_film's_calculated_static_permittivity_eV": 0.2, "mean_seconds_for_one_hole_on_16_vCPUs,_with_the_last_two_starting_from_r²SCAN's_orbitals": {"the start in PBEsol": 336, "r²SCAN": 550, "LAK": 632, "HSE06": 3912}, "run_times": ["r²SCAN ground state, with core levels and field gradients, in VASP, 2 runs (180 to 181 atoms): 615 to 742 s each on 16 vCPUs (AMD EPYC, Intel Xeon).", "single points with a core hole in r²SCAN, then LAK, then HSE06, in VASP, 2 runs (181 atoms): 4,115 to 6,748 s each on 16 vCPUs (AMD EPYC).", "LAK ground state, with core levels and field gradients, in VASP (181 atoms): 721 s on 16 vCPUs (Intel Xeon).", "HSE06 ground state, with core levels and field gradients, in VASP (181 atoms): 3,271 s on 16 vCPUs (Intel Xeon)."]}